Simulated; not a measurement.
{"formula": "Zr4Mo3", "space_group": "P6/mmm", "property": "relaxed structure and formation energy", "method": {"name": "r²SCAN", "program": "dft", "known_error": "On alloys and other crystals with few anions or none in our tests, it missed measured formation enthalpies by 0.05 eV per atom and volumes by 1.5% on average. Its competing phases and elements may have used any of our builds. Put on one zero, their energies agreed within 0.13 meV per atom in nine of ten, but about one magnetic run in fifty ended in another state."}, "notes": ["A learned potential took the relaxation's first steps, and DFT finished it. No distortion of lower symmetry was looked for, except any that an order of spins or orbitals brings, so the crystal may be unstable against one.", "The hull is built from a list of measured and predicted phases of these elements, in the same method. Most of those were relaxed by a learned potential and then loosely by DFT, which in a few left the potential's cell as it was.", "In our tests the cohesive energies of 22 transition metals missed by 0.4 eV per atom on average, and a compound carries its elements' errors in proportion.", "The states at the Fermi level are averaged over about 0.1 eV.", "A label such as Zr1 counts that element's sites, in the structure's order.", "The formation energy is relative to ω-Zr (lower in r²SCAN than its usual form) and bcc Mo.", "Our list of phases has no other structure of this formula, so none was compared."], "values": {"formation_energy_eV_per_atom": -0.041, "energy_above_hull_meV_per_atom": 43, "cohesive_energy_eV_per_atom": 5.71, "band_gap_eV": 0.0, "states_at_fermi_level_per_eV_per_atom": 0.98, "unenhanced_sommerfeld_coefficient_mJ_per_K2_per_mol_of_atoms": 2.31, "density_g_per_cm3": 7.9, "volume_Å3_per_atom": 19.6, "magnetic_order": "none", "dimensions_of_bonding": 3, "is_polar": false, "nearest_neighbours_Å": {"Mo–Mo": 2.62, "Zr–Zr": 2.75}, "neighbours": {"Zr1": "9 Zr (3 at 3.02 and 6 at 3.32 Å) and 6 Mo at 3.27 Å", "Zr2": "8 Zr (1 at 2.75, 1 at 3.04 and 6 at 3.32 Å) and 6 Mo at 3.03 Å", "Mo": "4 Mo at 2.62 Å and 8 Zr (4 at 3.03 and 4 at 3.27 Å) [icosahedron]"}, "lowest_mixture_of_other_formulas": [{"formula": "ZrMo2", "space_group": "Fd-3m", "share_of_atoms": 0.643, "formation_energy_eV_per_atom": -0.13, "structure_is_from": "the Materials Project"}, {"formula": "Zr", "share_of_atoms": 0.357}], "energy_above_that_mixture_meV_per_atom": 43}, "structure": {"cell": {"a": 5.23, "c": 5.79}, "sites": [["Zr", "2c", "1/3", "2/3", 0], ["Zr", "2e", 0, 0, 0.2371], ["Mo", "3g", 0.5, 0, 0.5]], "relaxed_in": "r²SCAN", "before_relaxation": {"source": "a calculated one from the Alexandria database", "space_group": "P6/mmm", "cell": {"a": 5.255, "c": 5.789}, "sites": [["Zr", "2c", "1/3", "2/3", 0], ["Zr", "2e", 0, 0, 0.2381], ["Mo", "3g", 0.5, 0, 0.5]]}}, "notes_on_the_results": {"notes": ["The relaxed crystal is itself among the listed phases, one from Alexandria.", "No lower state came from starting with parallel or opposed spins."]}, "run_times": {"relaxation_and_ground_state": ["The learned potential PET-MAD, first guess at the structure, which DFT may not use (7 atoms): 14 s on 4 vCPUs (AMD EPYC).", "r²SCAN single point, 16 runs: from 6 s (7 atoms, 294 k-points, light settings) to 32 s (7 atoms, 294 k-points, spin-polarised, light settings) on 4 vCPUs (AMD EPYC), summing to 3.4 min.", "r²SCAN single point (14 atoms, 144 k-points, spin-polarised, light settings): 13 s on 16 vCPUs (AMD EPYC).", "r²SCAN relaxation (7 atoms, 7×7×7 k-mesh, 7 steps): 15 s on 4 vCPUs (AMD EPYC).", "r²SCAN single point with band energies (7 atoms, 448 k-points, bands at 167 k-points): 15 s on 4 vCPUs (AMD EPYC).", "Together these used 20 vCPU-minutes."]}}